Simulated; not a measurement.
{"series": "on Si(100)-(2×1), with one H on each dimer atom: MCl₃ binds at Si–H and loses Cl as HCl", "what_changes": "the central atom M", "about": "These values are gathered from the members' own records, and the series may have further members that aren't given here. A pair of members is compared in the methods that have both. The methods disagree on it if two put it in opposite orders, each by more than any stated margin, and it's otherwise too close to tell if one is within that margin. Signs are counted likewise. A percentage is null where the mean size is within the margin. Agreement between methods doesn't show that they're right.", "quantities": [{"quantity": "the barrier from the lowest earlier minimum on the surface to the saddle, in eV", "methods_and_checks": ["Plane-wave PAW DFT on slabs in the DFT code, with no zero-point terms. A learned potential proposed the structures, r²SCAN+rVV10 converged them, and any other method is a single point on those. This sort of step hasn't been checked against measurements. Where 17 of our saddles' energies from the gas were set against experiments, mostly for small molecules on silicon and metals, r²SCAN+rVV10 was off by 0.38 eV on average (70% of their mean size), and too low in 16. On the same structures the error was 0.30 eV (55%) in rev-vdW-DF2, 0.28 eV (51%) in RPBE. RPBE has no dispersion term, so can put a state that dispersion binds, as it does a large adsorbed molecule, far too high. The methods' agreement is therefore also counted without it. A value “on a cluster” is a hybrid's on the slab, corrected to the named method on a cluster that is cut from it, and so isn't independent of that hybrid's."], "members": [{"member": "Al (monomer)", "r²SCAN+rVV10": 1.49, "CCSD(T) on a cluster": 1.72, "HSE06-D3(BJ)": 1.43, "rev-vdW-DF2": 1.41, "RPBE": 1.44, "ωB97M-V": 1.73}, {"member": "B", "r²SCAN+rVV10": 1.45, "CCSD(T) on a cluster": 1.72, "HSE06-D3(BJ)": 1.46, "rev-vdW-DF2": 1.39, "RPBE": 1.75, "ωB97M-V": 1.74}, {"member": "Sb", "note": "Its value was withheld."}], "agreement": {"margin": 0.03, "all methods but CCSD(T) on a cluster and RPBE": {"on_each_member's_sign": {"agree": 2, "disagree": 0}, "on_each_pair's_order": {"agree": 0, "disagree": 0, "too_close_to_tell": 1}}, "all methods": {"on_each_member's_sign": {"agree": 2, "disagree": 0}, "on_each_pair's_order": {"agree": 0, "disagree": 1}}, "HSE06-D3(BJ) against r²SCAN+rVV10": {"on_each_member's_sign": {"agree": 2, "disagree": 0}, "on_each_pair's_order": {"agree": 0, "disagree": 0, "too_close_to_tell": 1}, "mean_difference": -0.025, "mean_absolute_difference_as_percent_of_the_mean_size": 2.4, "mean_absolute_difference_in_changes_between_members_as_percent_of_their_mean_size": 175.0}, "rev-vdW-DF2 against r²SCAN+rVV10": {"on_each_member's_sign": {"agree": 2, "disagree": 0}, "on_each_pair's_order": {"agree": 0, "disagree": 0, "too_close_to_tell": 1}, "mean_difference": -0.07, "mean_absolute_difference_as_percent_of_the_mean_size": 4.8, "mean_absolute_difference_in_changes_between_members_as_percent_of_their_mean_size": 50.0}, "ωB97M-V against r²SCAN+rVV10": {"on_each_member's_sign": {"agree": 2, "disagree": 0}, "on_each_pair's_order": {"agree": 0, "disagree": 0, "too_close_to_tell": 1}, "mean_difference": 0.265, "mean_absolute_difference_as_percent_of_the_mean_size": 18.0, "mean_absolute_difference_in_changes_between_members_as_percent_of_their_mean_size": 125.0}, "CCSD(T) on a cluster against r²SCAN+rVV10": {"on_each_member's_sign": {"agree": 2, "disagree": 0}, "on_each_pair's_order": {"agree": 0, "disagree": 0, "too_close_to_tell": 1}, "mean_difference": 0.25, "mean_absolute_difference_as_percent_of_the_mean_size": 17.0, "mean_absolute_difference_in_changes_between_members_as_percent_of_their_mean_size": 100.0}, "RPBE against r²SCAN+rVV10": {"on_each_member's_sign": {"agree": 2, "disagree": 0}, "on_each_pair's_order": {"agree": 0, "disagree": 1}, "mean_difference": 0.125, "mean_absolute_difference_as_percent_of_the_mean_size": 11.9, "mean_absolute_difference_in_changes_between_members_as_percent_of_their_mean_size": 875.0}}}, {"quantity": "the largest rise on the whole way from the reactants to the products, any desorption included, in eV", "methods_and_checks": ["Plane-wave PAW DFT on slabs in the DFT code, with no zero-point terms. A learned potential proposed the structures, r²SCAN+rVV10 converged them, and any other method is a single point on those. This sort of step hasn't been checked against measurements. Where 17 of our saddles' energies from the gas were set against experiments, mostly for small molecules on silicon and metals, r²SCAN+rVV10 was off by 0.38 eV on average (70% of their mean size), and too low in 16. On the same structures the error was 0.30 eV (55%) in rev-vdW-DF2, 0.28 eV (51%) in RPBE. RPBE has no dispersion term, so can put a state that dispersion binds, as it does a large adsorbed molecule, far too high. The methods' agreement is therefore also counted without it. A value “on a cluster” is a hybrid's on the slab, corrected to the named method on a cluster that is cut from it, and so isn't independent of that hybrid's."], "members": [{"member": "Al (monomer)", "r²SCAN+rVV10": 1.71, "CCSD(T) on a cluster": 1.72, "HSE06-D3(BJ)": 1.61, "rev-vdW-DF2": 1.52, "RPBE": 1.5, "ωB97M-V": 1.74}, {"member": "B", "r²SCAN+rVV10": 1.45, "CCSD(T) on a cluster": 1.72, "HSE06-D3(BJ)": 1.46, "rev-vdW-DF2": 1.39, "RPBE": 1.95, "ωB97M-V": 1.74}, {"member": "Sb", "note": "Its value was withheld."}], "agreement": {"margin": 0.03, "all methods but CCSD(T) on a cluster and RPBE": {"on_each_member's_sign": {"agree": 2, "disagree": 0}, "on_each_pair's_order": {"agree": 0, "disagree": 0, "too_close_to_tell": 1}}, "all methods": {"on_each_member's_sign": {"agree": 2, "disagree": 0}, "on_each_pair's_order": {"agree": 0, "disagree": 1}}, "HSE06-D3(BJ) against r²SCAN+rVV10": {"on_each_member's_sign": {"agree": 2, "disagree": 0}, "on_each_pair's_order": {"agree": 1, "disagree": 0}, "mean_difference": -0.045, "mean_absolute_difference_as_percent_of_the_mean_size": 3.5, "mean_absolute_difference_in_changes_between_members_as_percent_of_their_mean_size": 42.3}, "rev-vdW-DF2 against r²SCAN+rVV10": {"on_each_member's_sign": {"agree": 2, "disagree": 0}, "on_each_pair's_order": {"agree": 1, "disagree": 0}, "mean_difference": -0.125, "mean_absolute_difference_as_percent_of_the_mean_size": 7.9, "mean_absolute_difference_in_changes_between_members_as_percent_of_their_mean_size": 50.0}, "ωB97M-V against r²SCAN+rVV10": {"on_each_member's_sign": {"agree": 2, "disagree": 0}, "on_each_pair's_order": {"agree": 0, "disagree": 0, "too_close_to_tell": 1}, "mean_difference": 0.16, "mean_absolute_difference_as_percent_of_the_mean_size": 10.1, "mean_absolute_difference_in_changes_between_members_as_percent_of_their_mean_size": 100.0}, "CCSD(T) on a cluster against r²SCAN+rVV10": {"on_each_member's_sign": {"agree": 2, "disagree": 0}, "on_each_pair's_order": {"agree": 0, "disagree": 0, "too_close_to_tell": 1}, "mean_difference": 0.14, "mean_absolute_difference_as_percent_of_the_mean_size": 8.9, "mean_absolute_difference_in_changes_between_members_as_percent_of_their_mean_size": 100.0}, "RPBE against r²SCAN+rVV10": {"on_each_member's_sign": {"agree": 2, "disagree": 0}, "on_each_pair's_order": {"agree": 0, "disagree": 1}, "mean_difference": 0.145, "mean_absolute_difference_as_percent_of_the_mean_size": 22.5, "mean_absolute_difference_in_changes_between_members_as_percent_of_their_mean_size": 273.1}}}, {"quantity": "the saddle's energy from the gas, in eV", "methods_and_checks": ["Plane-wave PAW DFT on slabs in the DFT code, with no zero-point terms. A learned potential proposed the structures, r²SCAN+rVV10 converged them, and any other method is a single point on those. This sort of step hasn't been checked against measurements. Where 17 of our saddles' energies from the gas were set against experiments, mostly for small molecules on silicon and metals, r²SCAN+rVV10 was off by 0.38 eV on average (70% of their mean size), and too low in 16. On the same structures the error was 0.30 eV (55%) in rev-vdW-DF2, 0.28 eV (51%) in RPBE. RPBE has no dispersion term, so can put a state that dispersion binds, as it does a large adsorbed molecule, far too high. The methods' agreement is therefore also counted without it. A value “on a cluster” is a hybrid's on the slab, corrected to the named method on a cluster that is cut from it, and so isn't independent of that hybrid's."], "members": [{"member": "Al (monomer)", "r²SCAN+rVV10": 0.77, "CCSD(T) on a cluster": 0.97, "HSE06-D3(BJ)": 0.54, "rev-vdW-DF2": 0.73, "RPBE": 1.5, "ωB97M-V": 0.96}, {"member": "B", "r²SCAN+rVV10": 1.2, "CCSD(T) on a cluster": 1.4, "HSE06-D3(BJ)": 1.1, "rev-vdW-DF2": 1.12, "RPBE": 1.95, "ωB97M-V": 1.42}, {"member": "Sb", "note": "Its value was withheld."}], "agreement": {"margin": 0.03, "all methods but CCSD(T) on a cluster and RPBE": {"on_each_member's_sign": {"agree": 2, "disagree": 0}, "on_each_pair's_order": {"agree": 1, "disagree": 0}}, "all methods": {"on_each_member's_sign": {"agree": 2, "disagree": 0}, "on_each_pair's_order": {"agree": 1, "disagree": 0}}, "HSE06-D3(BJ) against r²SCAN+rVV10": {"on_each_member's_sign": {"agree": 2, "disagree": 0}, "on_each_pair's_order": {"agree": 1, "disagree": 0}, "mean_difference": -0.165, "mean_absolute_difference_as_percent_of_the_mean_size": 16.8, "mean_absolute_difference_in_changes_between_members_as_percent_of_their_mean_size": 30.2}, "rev-vdW-DF2 against r²SCAN+rVV10": {"on_each_member's_sign": {"agree": 2, "disagree": 0}, "on_each_pair's_order": {"agree": 1, "disagree": 0}, "mean_difference": -0.06, "mean_absolute_difference_as_percent_of_the_mean_size": 6.1, "mean_absolute_difference_in_changes_between_members_as_percent_of_their_mean_size": 9.3}, "ωB97M-V against r²SCAN+rVV10": {"on_each_member's_sign": {"agree": 2, "disagree": 0}, "on_each_pair's_order": {"agree": 1, "disagree": 0}, "mean_difference": 0.205, "mean_absolute_difference_as_percent_of_the_mean_size": 20.8, "mean_absolute_difference_in_changes_between_members_as_percent_of_their_mean_size": 7.0}, "CCSD(T) on a cluster against r²SCAN+rVV10": {"on_each_member's_sign": {"agree": 2, "disagree": 0}, "on_each_pair's_order": {"agree": 1, "disagree": 0}, "mean_difference": 0.2, "mean_absolute_difference_as_percent_of_the_mean_size": 20.3, "mean_absolute_difference_in_changes_between_members_as_percent_of_their_mean_size": 0.0}, "RPBE against r²SCAN+rVV10": {"on_each_member's_sign": {"agree": 2, "disagree": 0}, "on_each_pair's_order": {"agree": 1, "disagree": 0}, "mean_difference": 0.74, "mean_absolute_difference_as_percent_of_the_mean_size": 75.1, "mean_absolute_difference_in_changes_between_members_as_percent_of_their_mean_size": 4.7}}}, {"quantity": "the adsorption energy, in eV", "methods_and_checks": ["Plane-wave PAW DFT on slabs in the DFT code, with no zero-point terms. A learned potential proposed the structures, r²SCAN+rVV10 converged them, and any other method is a single point on those. This sort of step hasn't been checked against measurements. Where 17 of our saddles' energies from the gas were set against experiments, mostly for small molecules on silicon and metals, r²SCAN+rVV10 was off by 0.38 eV on average (70% of their mean size), and too low in 16. On the same structures the error was 0.30 eV (55%) in rev-vdW-DF2, 0.28 eV (51%) in RPBE. RPBE has no dispersion term, so can put a state that dispersion binds, as it does a large adsorbed molecule, far too high. The methods' agreement is therefore also counted without it. A value “on a cluster” is a hybrid's on the slab, corrected to the named method on a cluster that is cut from it, and so isn't independent of that hybrid's."], "members": [{"member": "Al (monomer)", "r²SCAN+rVV10": -0.72, "CCSD(T) on a cluster": -0.74, "HSE06-D3(BJ)": -0.89, "rev-vdW-DF2": -0.68, "RPBE": 0.06, "ωB97M-V": -0.77}, {"member": "B", "r²SCAN+rVV10": -0.26, "CCSD(T) on a cluster": -0.32, "HSE06-D3(BJ)": -0.36, "rev-vdW-DF2": -0.26, "RPBE": 0.2, "ωB97M-V": -0.33}, {"member": "Sb", "note": "Its own record lists a doubt.", "r²SCAN+rVV10": -0.41, "CCSD(T) on a cluster": -0.49, "HSE06-D3(BJ)": -0.66, "rev-vdW-DF2": -0.39, "RPBE": 0.3, "ωB97M-V": -0.5}], "agreement": {"margin": 0.03, "all methods but CCSD(T) on a cluster and RPBE": {"on_each_member's_sign": {"agree": 3, "disagree": 0}, "on_each_pair's_order": {"agree": 3, "disagree": 0}}, "all methods": {"on_each_member's_sign": {"agree": 0, "disagree": 3}, "on_each_pair's_order": {"agree": 2, "disagree": 1}}, "HSE06-D3(BJ) against r²SCAN+rVV10": {"on_each_member's_sign": {"agree": 3, "disagree": 0}, "on_each_pair's_order": {"agree": 3, "disagree": 0}, "mean_difference": -0.173, "mean_absolute_difference_as_percent_of_the_mean_size": 37.4, "mean_absolute_difference_in_changes_between_members_as_percent_of_their_mean_size": 32.6}, "rev-vdW-DF2 against r²SCAN+rVV10": {"on_each_member's_sign": {"agree": 3, "disagree": 0}, "on_each_pair's_order": {"agree": 3, "disagree": 0}, "mean_difference": 0.02, "mean_absolute_difference_as_percent_of_the_mean_size": 4.3, "mean_absolute_difference_in_changes_between_members_as_percent_of_their_mean_size": 8.7}, "ωB97M-V against r²SCAN+rVV10": {"on_each_member's_sign": {"agree": 3, "disagree": 0}, "on_each_pair's_order": {"agree": 3, "disagree": 0}, "mean_difference": -0.07, "mean_absolute_difference_as_percent_of_the_mean_size": 15.1, "mean_absolute_difference_in_changes_between_members_as_percent_of_their_mean_size": 8.7}, "CCSD(T) on a cluster against r²SCAN+rVV10": {"on_each_member's_sign": {"agree": 3, "disagree": 0}, "on_each_pair's_order": {"agree": 3, "disagree": 0}, "mean_difference": -0.0533, "mean_absolute_difference_as_percent_of_the_mean_size": 11.5, "mean_absolute_difference_in_changes_between_members_as_percent_of_their_mean_size": 13.0}, "RPBE against r²SCAN+rVV10": {"on_each_member's_sign": {"agree": 0, "disagree": 3}, "on_each_pair's_order": {"agree": 2, "disagree": 1}, "mean_difference": 0.65, "mean_absolute_difference_as_percent_of_the_mean_size": 140.3, "mean_absolute_difference_in_changes_between_members_as_percent_of_their_mean_size": 69.6}}}, {"quantity": "the reaction energy, in eV", "methods_and_checks": ["Plane-wave PAW DFT on slabs in the DFT code, with no zero-point terms. A learned potential proposed the structures, r²SCAN+rVV10 converged them, and any other method is a single point on those. This sort of step hasn't been checked against measurements. Where 17 of our saddles' energies from the gas were set against experiments, mostly for small molecules on silicon and metals, r²SCAN+rVV10 was off by 0.38 eV on average (70% of their mean size), and too low in 16. On the same structures the error was 0.30 eV (55%) in rev-vdW-DF2, 0.28 eV (51%) in RPBE. RPBE has no dispersion term, so can put a state that dispersion binds, as it does a large adsorbed molecule, far too high. The methods' agreement is therefore also counted without it. A value “on a cluster” is a hybrid's on the slab, corrected to the named method on a cluster that is cut from it, and so isn't independent of that hybrid's."], "members": [{"member": "Al (monomer)", "r²SCAN+rVV10": 0.99, "CCSD(T) on a cluster": 0.93, "HSE06-D3(BJ)": 0.71, "rev-vdW-DF2": 0.85, "RPBE": 1.13, "ωB97M-V": 0.97}, {"member": "B", "r²SCAN+rVV10": 0.59, "CCSD(T) on a cluster": 0.49, "HSE06-D3(BJ)": 0.43, "rev-vdW-DF2": 0.53, "RPBE": 0.83, "ωB97M-V": 0.55}, {"member": "Sb", "note": "Its own record lists a doubt.", "r²SCAN+rVV10": 0.09, "CCSD(T) on a cluster": -0.1, "HSE06-D3(BJ)": -0.25, "rev-vdW-DF2": 0.07, "RPBE": 0.74, "ωB97M-V": -0.05}], "agreement": {"margin": 0.03, "all methods but CCSD(T) on a cluster and RPBE": {"on_each_member's_sign": {"agree": 2, "disagree": 1}, "on_each_pair's_order": {"agree": 3, "disagree": 0}}, "all methods": {"on_each_member's_sign": {"agree": 2, "disagree": 1}, "on_each_pair's_order": {"agree": 3, "disagree": 0}}, "HSE06-D3(BJ) against r²SCAN+rVV10": {"on_each_member's_sign": {"agree": 2, "disagree": 1}, "on_each_pair's_order": {"agree": 3, "disagree": 0}, "mean_difference": -0.26, "mean_absolute_difference_as_percent_of_the_mean_size": 46.7, "mean_absolute_difference_in_changes_between_members_as_percent_of_their_mean_size": 20.0}, "rev-vdW-DF2 against r²SCAN+rVV10": {"on_each_member's_sign": {"agree": 3, "disagree": 0}, "on_each_pair's_order": {"agree": 3, "disagree": 0}, "mean_difference": -0.0733, "mean_absolute_difference_as_percent_of_the_mean_size": 13.2, "mean_absolute_difference_in_changes_between_members_as_percent_of_their_mean_size": 13.3}, "ωB97M-V against r²SCAN+rVV10": {"on_each_member's_sign": {"agree": 2, "disagree": 1}, "on_each_pair's_order": {"agree": 3, "disagree": 0}, "mean_difference": -0.0667, "mean_absolute_difference_as_percent_of_the_mean_size": 12.0, "mean_absolute_difference_in_changes_between_members_as_percent_of_their_mean_size": 13.3}, "CCSD(T) on a cluster against r²SCAN+rVV10": {"on_each_member's_sign": {"agree": 2, "disagree": 1}, "on_each_pair's_order": {"agree": 3, "disagree": 0}, "mean_difference": -0.117, "mean_absolute_difference_as_percent_of_the_mean_size": 21.0, "mean_absolute_difference_in_changes_between_members_as_percent_of_their_mean_size": 14.4}, "RPBE against r²SCAN+rVV10": {"on_each_member's_sign": {"agree": 3, "disagree": 0}, "on_each_pair's_order": {"agree": 3, "disagree": 0}, "mean_difference": 0.343, "mean_absolute_difference_as_percent_of_the_mean_size": 61.7, "mean_absolute_difference_in_changes_between_members_as_percent_of_their_mean_size": 56.7}}}]}